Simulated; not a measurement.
{"formula": "FeP2O7", "space_group": "C2/m", "property": "electric field gradients and quadrupole couplings", "method": {"name": "r²SCAN+U (U = 2.5 eV on Fe)", "program": "dft", "known_error": "In our tests on 74 crystals, none a known magnet or with a U, 83 quadrupole couplings lay typically 10% from the measured ones, but small ones can be far off, and in four salts with nearly degenerate d orbitals Fe's Mössbauer splittings were mostly 1.6 to 3 times too large."}, "notes": ["The gradients are for atoms at rest. Vzz is the tensor's principal value of largest size. A coupling is the size of eQVzz/h, for the isotope's tabulated quadrupole moment Q (Stone, IAEA, INDC(NDS)-0833, 2021). A site's number counts its element's sites in the structure's order.", "The gradients are those of the magnetic state, whose order, uneven filling of the orbitals or slight distortion can give a site a gradient or an asymmetry that the structure's symmetry forbids. Where it makes a site's atoms differ, the largest is given. An NQR line leaves out the hyperfine field of that order, which would split it.", "The remaining notes are on the crystal's structure and ground state.", "In our tests on oxides, the gap in r²SCAN with a U missed measured ones by 0.5 eV on average, and was about as often too wide as too narrow.", "r²SCAN+U can choose the wrong magnetic order, or give one to a crystal that really has none."], "caution": "Some of these results are doubtful; see the notes after them.", "structure": {"cell": {"a": 10.01, "b": 8.325, "c": 6.932, "beta": 119.51}, "sites": [["Fe", "4g", 0, 0.195, 0], ["P", "4i", 0.1838, 0, 0.4497], ["P", "4i", 0.2639, 0, 0.9267], ["O", "4i", 0.1397, 0, 0.9964], ["O", "4i", 0.1625, 0, 0.6613], ["O", "4i", 0.3575, 0, 0.5247], ["O", "8j", 0.1146, 0.1547, 0.3267], ["O", "8j", 0.1415, 0.3492, 0.0011]], "relaxed_in": "r²SCAN+U (U = 2.5 eV on Fe)", "starting_structure": "a calculated one from the Alexandria database"}, "values": {"sites": {"Fe": {"Vzz_1e21_V_per_m2": -1.52, "asymmetry": 0.45}, "P1": {"Vzz_1e21_V_per_m2": 4.37, "asymmetry": 0.3}, "P2": {"Vzz_1e21_V_per_m2": 5.3, "asymmetry": 0.16}, "O1": {"Vzz_1e21_V_per_m2": 10.0, "asymmetry": 0.67, "Vzz_axis": "towards a neighbouring P", "isotope": "17O", "quadrupole_coupling_size_MHz": 6.22, "highest_NQR_line_MHz": 1.74}, "O2": {"Vzz_1e21_V_per_m2": 14.2, "asymmetry": 0.27, "Vzz_axis": "at 21° to its shortest bond (to P)", "isotope": "17O", "quadrupole_coupling_size_MHz": 8.78, "highest_NQR_line_MHz": 2.6}, "O3": {"Vzz_1e21_V_per_m2": 18.2, "asymmetry": 0.89, "Vzz_axis": "along b", "isotope": "17O", "quadrupole_coupling_size_MHz": 11.2, "highest_NQR_line_MHz": 3.03}, "O4": {"Vzz_1e21_V_per_m2": 8.31, "asymmetry": 0.51, "Vzz_axis": "at 16° to its shortest bond (to P)", "isotope": "17O", "quadrupole_coupling_size_MHz": 5.15, "highest_NQR_line_MHz": 1.47}, "O5": {"Vzz_1e21_V_per_m2": 10.6, "asymmetry": 0.19, "Vzz_axis": "towards a neighbouring P", "isotope": "17O", "quadrupole_coupling_size_MHz": 6.54, "highest_NQR_line_MHz": 1.95}}}, "ground_state": {"method": "r²SCAN+U", "program": "dft", "energy_above_hull_meV_per_atom": 127, "magnetic_order": "antiferromagnetic"}, "notes_on_the_results": {"notes": ["By Löwdin's projections, O2's p orbital along the axis of Vzz holds 1.48 electrons, and the two across it 1.81 each on average; O3's p orbital along the axis of Vzz holds 1.16 electrons, and the two across it 1.74 each on average; O5's p orbital along the axis of Vzz holds 1.57 electrons, and the two across it 1.79 each on average. These counts move charge from anions to cations, so they compare only between sites with like neighbours, and to about 0.03 electron. In our tests such counts followed large changes of a gradient, but not always those of about 10%.", "Where the asymmetry is near 1, Vzz's sign and axis say little.", "The remaining notes are on the crystal's structure and ground state.", "Another structure of this formula, one from the Materials Project in space group P2_1/c, lies 30 meV per atom below the crystal."]}, "run_times": {"this_property": ["r²SCAN+U single point with electric field gradients (40 atoms, 72 k-points, spin-polarised): 26 s on 16 vCPUs (AMD EPYC).", "r²SCAN+U single point (40 atoms, 72 k-points, spin-polarised): 44 s on 16 vCPUs (AMD EPYC).", "Together these used 19 vCPU-minutes."]}}